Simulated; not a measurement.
{"formula": "VO(PO4)", "space_group": "Cc", "property": "surface energy and band edges", "of": {"face": "(2 0 1)", "terminations": ["O (out of O2P), with VO at 0.90 Å, OP (out of O2P) at 1.23 Å and O at 1.44 Å beneath it as cut", "O (out of O2P), with O at 0.12 Å, O at 1.02 Å, OP (out of O2P) at 1.25 Å and O at 1.37 Å beneath it as cut"]}, "method": {"name": "r²SCAN on a slab", "program": "dft"}, "notes": ["The cut isn't flat, but goes round some atoms.", "The cut breaks 6.1 V–O (1.86 to 1.89 Å) bonds per nm², for the two new faces together.", "The slab's two sides differ, so its energy and stress are their means, and any pair of numbers is in the order of the terminations.", "The slab is bare and stoichiometric. A learned potential (PET-OMat) chose its cut.", "The remaining notes are on the crystal's structure and ground state.", "In our tests on thirteen oxides of pentavalent V, the gap in r²SCAN was from 13% narrower than the measured one to 30% wider, and more often wider."], "caution": "Some of these results are doubtful; see the notes after them.", "values": {"mean_surface_energy_J_per_m2": null, "ionisation_energy_eV": null, "electron_affinity_eV": null}, "structure": {"cell": {"a": 7.241, "b": 6.946, "c": 7.253, "beta": 116.2}, "sites": [["V", "4a", 0, 0.2308, 0], ["P", "4a", 0.2084, 0.3753, 0.7094], ["O", "4a", 0.0482, 0.4936, 0.0433], ["O", "4a", 0.0989, 0.2445, 0.7983], ["O", "4a", 0.1932, 0.1548, 0.1932], ["O", "4a", 0.3059, 0.2461, 0.6056], ["O", "4a", 0.3739, 0.4956, 0.8789]], "relaxed_in": "r²SCAN", "starting_structure": "a calculated one from the Materials Project", "slab": {"atoms": 112, "thickness_A": 20.0, "surface_cell": {"a": 6.95, "b": 10.05, "gamma": 110.2}}}, "ground_state": {"method": "r²SCAN", "program": "dft", "energy_above_hull_meV_per_atom": 0, "magnetic_order": "none"}, "notes_on_the_results": {"notes": ["As cut, the slab has an electric field inside, from a polar cut or from charge that passes between its sides, and it wasn't relaxed. Another termination of this face needn't have one. Such a field tilts a slab's levels, and makes its energy depend on its thickness. So its figures are unreliable, and none is given as a value."], "on_the_method": {"known_error": "None applies, since it gives no value."}}, "run_times": {"this_property": ["The learned potential PET-OMat, first guess at the structure, which DFT may not use (14 atoms): 14 s on 4 vCPUs (Intel Xeon).", "The learned potential PET-OMat, screening and relaxations of candidate slabs, 6 runs (at most 128 atoms): from 2.6 min (1 face) to 9.0 min (12 faces) on 16 vCPUs, summing to 29 min.", "r²SCAN single point, 19 runs: from 9 s (28 atoms, 36 k-points) to 8.8 min (140 atoms, 48 k-points, cell with vacuum) on 16 vCPUs (AMD EPYC), summing to 40 min.", "r²SCAN single point, 7 runs: from 10 s (14 atoms, 60 k-points) to 34 s (42 atoms, 9 k-points, cell with vacuum) on 4 vCPUs (AMD EPYC), summing to 2.1 min.", "r²SCAN single point, 2 runs (14 atoms): 12 s (63 k-points) and 2.4 min (1,232 k-points) on 4 vCPUs (Intel Xeon).", "r²SCAN relaxation in a fixed cell, 2 runs (9 k-points, cell with vacuum): 27 s (42 atoms, 7 steps) and 46 s (70 atoms, 8 steps) on 16 vCPUs (AMD EPYC).", "r²SCAN single point with band energies (70 atoms, 9 k-points, bands at 20 k-points, cell with vacuum): 52 s on 16 vCPUs (AMD EPYC).", "r²SCAN single point with band energies, 2 runs (14 atoms, bands at 1 k-point): 7 s (45 k-points) and 11 s (75 k-points) on 4 vCPUs (AMD EPYC).", "HSE06 single point with band energies (14 atoms, 75 k-points, bands at 1 k-point): 15 s on 16 vCPUs (AMD EPYC).", "HSE06 single point (42 atoms, 4 k-points, cell with vacuum): 33 s on 16 vCPUs (AMD EPYC).", "Together these used 20 vCPU-hours.", "These runs were for 8 cuts of its faces together."]}}